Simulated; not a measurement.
{"material": "amorphous SiO₂/largely crystalline HfO₂ with an oxide layer of 75% Gd and 25% In", "family": "dipole layers between amorphous silica and largely crystalline hafnia", "design": {"dopant": "Gd", "codopant": "In", "share": 25}, "added_cations_1e14_per_cm2": {"Gd": 5.44, "In": 1.81}, "method": "Learned potentials made this structure. NEP89 quenched the two films, and PET-MAD relaxed them, and then, with every mass set to 25 u, melted the middle of the stack at 5000 K, held it at 3200 K for 4.5 ps, cooled it to 1400 K in 9 ps and then to 100 K, and relaxed it. r²SCAN in VASP at 420 eV (PAW, Γ point, dipole correction) then relaxed it for up to 12 steps, towards 0.12 eV/Å. Atoms tagged 0 stayed where the potentials put them, and those tagged 2 moved as one body. A threshold shift is the vacuum step of a blank, which is the same stack with a layer of HfO₂, less this stack's. The learned potential is poor for open 4f shells, so it melted Y in place of Gd, and only the DFT relaxation tells the two apart. There Gd is trivalent, with its 4f electrons held in the core, so their levels are left out of the gap. Our DFT code has no PAW file of Eu, Gd or Yb with 4f in the core, so VASP calculated these cells. The undoped ones are our DFT code's.", "check_against_measurements": "This method missed its check: for six elements, differences between mean shifts were 0.32 V off, where 0.25 was allowed and predicting no change gives 0.44. That supports a large change's direction, and not its size. The other quantities are unchecked. Measured with Gd alone, in other stacks: about −0.35 V from a cap of unknown dose, though +0.11 V without the gate's silicon overlayer (Caraveo-Frescas et al., Applied Physics Letters, 2012). No measured shift was compared for In.", "limits": "There is no silicon channel, gate metal or fixed charge, and the layer was put at the interface by hand. The potentials have no explicit long-range electrostatics. PET-MAD's energies favour large dipoles more than r²SCAN's do, so it probably exaggerates differences between layers. The slab's free faces can set its gap. The melt's height is fixed by an assumed volume for each oxide, which the added thickness mostly repeats.", "note": "This is one small glass. Its step scatters from glass to glass by 0.6 to 1.2 V, depending on the layer, so only the mean of many is a prediction. A state's shares are of its weight inside VASP's PAW spheres, and another division would give other shares.", "zero_of_the_shifts": "The blank only adds HfO₂ to HfO₂, which should shift nothing, yet its vacuum step lies 0.26 ± 0.05 V from that of the stack with no layer, for an unknown cause. So the zero of these shifts is unsure by about that much, and those from the blank were mostly more negative than the measured ones.", "threshold_shift_of_all_cells_V": {"mean": -0.324, "standard_error": 0.075, "cells": 127, "mean_from_the_stack_with_no_layer": -0.064}, "r2SCAN": {"vacuum_step_hafnia_less_silica_eV": -0.556, "slab_gap_eV": 3.902, "highest_filled_state_shares": {"O": 0.93, "Si": 0.0, "Hf": 0.02, "In": 0.01, "Gd": 0.04}, "lowest_empty_state_shares": {"O": 0.4, "Si": 0.03, "Hf": 0.08, "In": 0.37, "Gd": 0.12}, "threshold_shift_V": -1.268, "largest_force_left_eV_per_angstrom": 0.178, "dopants": {"Gd": {"effective_coordination_number": 4.81, "oxygen_bond_angstrom": 2.266, "share_of_its_oxygens_on_Si": 0.43, "share_of_its_oxygens_on_Hf": 0.57}, "In": {"effective_coordination_number": 4.94, "oxygen_bond_angstrom": 2.15, "share_of_its_oxygens_on_Si": 0.27, "share_of_its_oxygens_on_Hf": 0.73}}, "Si_O_Si_bridges": 42, "oxygens_on_one_Si": 12, "O_O_bonds": 0}, "structure_from_the_learned_potentials": {"cell_angstrom": [10.5, 10.5, 29.0], "elements": "O Si O O O O O O Si Si O O O Si O O O Si O O Si O O O Si Si O Si Si Si Si O O O O O O Si Si O Si O Si O O O O O Si Si O O O Si O O O Si O O Si O Si O O Si Si O O O O O Hf O O O Hf O O O O O O O O O Hf O Hf O O O O O O O Hf O O O O O Hf O Hf O O O Hf O Hf Hf Hf O O O Hf O Hf Hf O O O Hf Hf O Hf O Hf O O Hf O O O Hf O Hf Hf Hf O Hf O O O In O Gd O Gd O O O O Gd O O Gd O Gd O O In Gd", "tags": "11000011000111110101000110110001100010001001010111000100100101010110100021211122221122221212212211122111121222221212111121122122212211111212211111111111111111111111", "positions_angstrom": [[1.442, 4.239, 11.124], [0.817, 1.005, 9.371], [7.84, 9.416, 5.794], [8.157, 5.403, 7.583], [1.144, 0.239, 6.041], [3.814, 4.537, 5.781], [6.411, 9.533, 11.025], [6.681, 1.131, 9.813], [5.002, 1.686, 6.316], [2.759, 5.348, 6.744], [5.724, 2.92, 5.57], [2.981, 1.784, 11.054], [4.309, 10.361, 9.78], [3.111, 0.15, 10.825], [0.216, 6.473, 11.478], [4.322, 4.748, 12.355], [7.448, 3.324, 9.092], [10.452, 4.91, 11.347], [1.737, 1.59, 8.163], [3.069, 9.64, 12.104], [8.158, 5.497, 5.956], [0.932, 2.723, 5.843], [3.029, 6.828, 6.162], [9.397, 4.655, 10.054], [9.968, 7.908, 11.746], [9.995, 9.21, 8.846], [9.673, 8.557, 10.276], [1.69, 2.67, 11.474], [6.322, 9.556, 6.36], [4.019, 7.942, 6.778], [8.679, 4.283, 8.634], [5.352, 5.732, 10.116], [6.95, 9.389, 13.684], [1.177, 5.092, 6.643], [6.14, 9.698, 7.978], [0.122, 8.522, 5.798], [0.665, 2.635, 15.413], [4.744, 5.787, 8.64], [5.435, 4.437, 6.025], [9.903, 0.354, 8.896], [5.388, 4.464, 11.217], [5.652, 0.36, 5.7], [0.051, 3.935, 6.421], [1.573, 2.392, 13.044], [9.838, 3.474, 7.815], [5.013, 3.249, 10.118], [8.956, 8.503, 7.834], [1.684, 10.365, 10.109], [1.956, 3.052, 14.492], [6.043, 2.48, 9.186], [4.578, 7.365, 8.215], [5.369, 8.294, 5.946], [9.338, 4.465, 5.467], [6.568, 10.399, 12.511], [8.583, 6.984, 5.556], [2.973, 9.179, 6.688], [0.401, 2.043, 10.583], [1.333, 9.26, 6.645], [5.412, 1.902, 7.862], [1.973, 4.654, 14.433], [9.041, 8.372, 6.212], [6.842, 4.076, 11.765], [1.845, 1.586, 6.543], [7.761, 0.987, 12.392], [5.596, 4.886, 7.587], [1.93, 9.057, 13.162], [5.921, 10.17, 9.599], [3.397, 1.702, 6.134], [7.19, 8.883, 16.414], [3.217, 5.222, 8.327], [0.969, 8.95, 8.201], [6.674, 5.241, 5.326], [6.59, 7.709, 23.247], [9.454, 4.367, 17.871], [0.046, 5.97, 23.621], [9.352, 2.508, 19.84], [8.163, 9.515, 18.083], [1.454, 6.042, 19.65], [2.488, 9.466, 23.668], [5.293, 9.458, 23.617], [2.807, 4.211, 21.844], [0.088, 4.222, 21.657], [4.185, 9.466, 20.02], [1.86, 10.227, 14.303], [2.489, 5.961, 23.662], [8.063, 0.712, 21.856], [6.589, 0.709, 23.244], [7.735, 9.463, 23.674], [0.382, 4.264, 19.368], [0.094, 0.713, 21.66], [9.723, 8.934, 15.314], [0.039, 2.474, 23.611], [2.813, 0.711, 21.853], [4.11, 4.225, 18.036], [5.344, 7.703, 21.659], [8.066, 7.716, 21.863], [7.917, 7.945, 14.547], [3.246, 2.302, 15.179], [9.308, 7.614, 17.971], [5.336, 4.208, 21.651], [2.483, 2.465, 23.663], [4.145, 9.437, 16.058], [5.423, 0.583, 19.54], [9.372, 9.411, 19.922], [8.074, 5.814, 18.501], [0.096, 7.727, 21.668], [7.04, 0.989, 18.38], [8.06, 4.217, 21.851], [3.927, 5.96, 22.134], [7.73, 2.463, 23.662], [9.178, 5.966, 22.147], [1.339, 4.215, 23.241], [5.305, 7.783, 16.339], [5.342, 0.705, 21.656], [4.126, 7.842, 18.153], [5.292, 5.954, 23.613], [2.911, 9.556, 18.075], [1.564, 4.556, 17.602], [2.947, 5.947, 18.08], [5.531, 7.586, 19.608], [5.288, 2.461, 23.61], [9.439, 5.967, 20.005], [6.666, 9.236, 19.388], [1.345, 7.716, 23.251], [1.34, 0.715, 23.245], [4.142, 5.954, 19.944], [3.929, 9.462, 22.139], [7.735, 5.959, 23.672], [9.173, 2.466, 22.137], [1.689, 0.378, 17.111], [0.045, 9.474, 23.632], [3.923, 2.462, 22.133], [4.684, 2.448, 20.042], [9.499, 0.564, 17.681], [6.75, 5.932, 20.044], [8.359, 2.47, 17.921], [6.996, 3.94, 18.375], [6.585, 4.21, 23.239], [0.297, 7.766, 19.48], [9.182, 9.466, 22.151], [2.814, 7.714, 21.856], [5.4, 4.286, 19.552], [1.574, 7.718, 17.662], [1.47, 9.493, 19.523], [8.756, 7.623, 12.73], [0.245, 0.736, 19.528], [6.041, 6.977, 14.685], [0.104, 0.459, 15.68], [4.056, 0.756, 18.12], [0.344, 7.272, 15.924], [8.492, 2.535, 15.944], [9.094, 6.159, 15.321], [9.708, 4.089, 12.558], [3.77, 6.331, 16.179], [2.731, 2.52, 17.534], [1.419, 2.487, 19.282], [5.163, 0.623, 12.96], [3.719, 5.957, 14.016], [6.439, 6.844, 17.799], [9.493, 4.07, 14.903], [0.504, 8.949, 12.429], [2.332, 7.648, 13.83], [3.928, 0.351, 14.564], [8.322, 2.664, 11.37]]}, "structure_after_r2SCAN": {"cell_angstrom": [10.5, 10.5, 29.0], "elements": "O Si O O O O O O Si Si O O O Si O O O Si O O Si O O O Si Si O Si Si Si Si O O O O O O Si Si O Si O Si O O O O O Si Si O O O Si O O O Si O O Si O Si O O Si Si O O O O O Hf O O O Hf O O O O O O O O O Hf O Hf O O O O O O O Hf O O O O O Hf O Hf O O O Hf O Hf Hf Hf O O O Hf O Hf Hf O O O Hf Hf O Hf O Hf O O Hf O O O Hf O Hf Hf Hf O Hf O O O In O Gd O Gd O O O O Gd O O Gd O Gd O O In Gd", "tags": "11000011000111110101000110110001100010001001010111000100100101010110100021211122221122221212212211122111121222221212111121122122212211111212211111111111111111111111", "positions_angstrom": [[1.485, 4.235, 11.023], [0.82, 1.001, 9.369], [7.84, 9.416, 5.794], [8.157, 5.403, 7.583], [1.144, 0.239, 6.041], [3.814, 4.537, 5.781], [6.522, 9.426, 10.913], [6.71, 1.11, 9.81], [5.002, 1.686, 6.316], [2.759, 5.348, 6.744], [5.724, 2.92, 5.57], [3.012, 1.766, 11.046], [4.359, 10.357, 9.737], [3.162, 0.146, 10.765], [0.333, 6.497, 11.399], [4.235, 4.532, 12.296], [7.448, 3.324, 9.092], [10.514, 4.931, 11.307], [1.737, 1.59, 8.163], [3.157, 9.565, 11.987], [8.158, 5.497, 5.956], [0.932, 2.723, 5.843], [3.029, 6.828, 6.162], [9.418, 4.68, 10.038], [10.041, 7.904, 11.681], [9.995, 9.21, 8.846], [9.666, 8.539, 10.245], [1.726, 2.682, 11.428], [6.322, 9.556, 6.36], [4.019, 7.942, 6.778], [8.679, 4.283, 8.634], [5.294, 5.692, 10.138], [6.975, 9.262, 13.573], [1.177, 5.092, 6.643], [6.14, 9.698, 7.978], [0.122, 8.522, 5.798], [1.188, 2.61, 15.507], [4.744, 5.787, 8.64], [5.435, 4.437, 6.025], [9.903, 0.354, 8.896], [5.349, 4.375, 11.182], [5.652, 0.36, 5.7], [0.051, 3.935, 6.421], [1.586, 2.439, 13.008], [9.838, 3.474, 7.815], [4.997, 3.2, 10.064], [8.956, 8.503, 7.834], [1.721, 10.366, 10.074], [2.255, 3.082, 14.357], [6.072, 2.451, 9.178], [4.578, 7.365, 8.215], [5.369, 8.294, 5.946], [9.338, 4.465, 5.467], [6.698, 10.287, 12.389], [8.583, 6.984, 5.556], [2.973, 9.179, 6.688], [0.425, 2.033, 10.582], [1.333, 9.26, 6.645], [5.412, 1.902, 7.862], [2.073, 4.69, 14.305], [9.041, 8.372, 6.212], [6.807, 4.032, 11.74], [1.845, 1.586, 6.543], [7.934, 0.834, 12.307], [5.596, 4.886, 7.587], [1.98, 9.11, 13.04], [5.966, 10.148, 9.572], [3.397, 1.702, 6.134], [7.268, 8.834, 16.238], [3.217, 5.222, 8.327], [0.969, 8.95, 8.201], [6.674, 5.241, 5.326], [6.771, 7.67, 22.931], [9.59, 4.332, 17.513], [0.227, 5.932, 23.304], [9.494, 2.513, 19.527], [8.308, 9.463, 17.884], [1.607, 6.029, 19.397], [2.669, 9.428, 23.351], [5.474, 9.419, 23.3], [2.988, 4.173, 21.527], [0.268, 4.184, 21.341], [4.324, 9.445, 19.72], [1.978, 10.291, 14.153], [2.67, 5.922, 23.345], [8.244, 0.674, 21.54], [6.77, 0.671, 22.927], [7.916, 9.424, 23.357], [0.523, 4.27, 19.085], [0.274, 0.675, 21.344], [9.82, 8.97, 15.124], [0.22, 2.435, 23.295], [2.994, 0.673, 21.536], [4.26, 4.256, 17.735], [5.524, 7.665, 21.342], [8.246, 7.678, 21.546], [8.063, 7.889, 14.469], [3.635, 2.374, 14.858], [9.331, 7.604, 17.813], [5.517, 4.17, 21.334], [2.664, 2.427, 23.346], [4.204, 9.363, 15.786], [5.555, 0.55, 19.238], [9.531, 9.377, 19.667], [8.216, 5.788, 18.195], [0.276, 7.689, 21.351], [7.165, 0.974, 18.108], [8.24, 4.179, 21.534], [4.108, 5.922, 21.818], [7.911, 2.424, 23.346], [9.358, 5.928, 21.83], [1.52, 4.176, 22.924], [5.416, 7.761, 16.118], [5.523, 0.666, 21.339], [4.255, 7.807, 17.899], [5.473, 5.915, 23.296], [3.036, 9.506, 17.857], [1.671, 4.576, 17.351], [3.069, 5.935, 17.841], [5.686, 7.532, 19.324], [5.469, 2.423, 23.293], [9.598, 5.867, 19.69], [6.786, 9.202, 19.124], [1.526, 7.678, 22.934], [1.52, 0.677, 22.929], [4.307, 5.922, 19.656], [4.109, 9.423, 21.823], [7.916, 5.921, 23.355], [9.354, 2.428, 21.821], [1.742, 0.327, 17.004], [0.226, 9.436, 23.315], [4.104, 2.424, 21.816], [4.816, 2.42, 19.699], [9.614, 0.508, 17.517], [6.918, 5.899, 19.747], [8.516, 2.405, 17.706], [7.153, 3.886, 18.08], [6.766, 4.172, 22.922], [0.42, 7.725, 19.203], [9.362, 9.428, 21.835], [2.994, 7.676, 21.539], [5.555, 4.255, 19.236], [1.678, 7.71, 17.412], [1.637, 9.396, 19.324], [8.846, 7.576, 12.658], [0.477, 0.684, 19.227], [6.146, 6.881, 14.514], [0.12, 0.568, 15.487], [4.222, 0.675, 17.792], [0.716, 7.384, 15.481], [8.967, 2.366, 15.724], [9.34, 6.248, 15.195], [9.81, 4.14, 12.55], [3.812, 6.354, 15.937], [2.895, 2.492, 17.289], [1.561, 2.504, 19.04], [5.286, 0.565, 12.715], [3.871, 6.044, 13.806], [6.529, 6.742, 17.519], [10.023, 4.149, 15.08], [0.547, 9.001, 12.324], [2.284, 7.667, 13.714], [4.103, 0.352, 14.365], [8.389, 2.672, 11.447]]}, "run_times": ["melt and quench of 2 cells with the learned potential PET-MAD, 64 runs (164 atoms): 2,525 to 8,018 s each on 4 vCPUs (AMD EPYC, Intel Xeon).", "r²SCAN relaxation in VASP, 128 runs (164 atoms): 1,011 to 12,956 s each on 16 vCPUs (AMD EPYC, Intel Xeon).", "HSE06 single point in VASP, 4 runs (164 atoms): 1,352 to 2,880 s each on 16 vCPUs (AMD EPYC)."]}